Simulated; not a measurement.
{"formula": "La5FeRe3O16", "space_group": "P-1", "property": "band gap and magnetic moments under pressure", "method": {"name": "r²SCAN+U (U = 2.5 eV on Fe), from cells of slightly less and more volume with the shape and atoms relaxed, at 0 K", "program": "dft", "known_error": "In our tests of r²SCAN on nine mostly stiff crystals without moments, the gap's dE/d ln V was on average 1.0 eV from the measured one and its dE/dP 7 meV per GPa, though a soft crystal's error per GPa can be many times that, and those tests say nothing of a magnet's slopes."}, "notes": ["The slopes leave out spin–orbit coupling, which can change them.", "The remaining notes are on the crystal's structure and ground state.", "The magnetic orders were compared without spin–orbit coupling, which is strong on Re, and can change which is lowest.", "r²SCAN+U can choose the wrong magnetic order, or give one to a crystal that really has none."], "caution": "Some of these results are doubtful; see the notes after them.", "values": {"gap_slope_with_pressure_meV_per_GPa": -8.0, "gap_slope_with_log_volume_eV": 1.17, "least_direct_gap_slope_with_log_volume_eV": 0.86, "log_moment_slope_with_log_volume": -0.02, "hydrostatic_bulk_modulus_GPa": 146}, "structure": {"cell": {"a": 5.638, "b": 5.635, "c": 10.271, "alpha": 93.43, "beta": 93.66, "gamma": 90.18}, "sites": [["La", "1a", 0, 0, 0], ["La", "2i", 0.0247, 0.5136, 0.698], ["La", "2i", 0.4959, 0.9677, 0.2946], ["Fe", "1h", 0.5, 0.5, 0.5], ["Re", "1b", 0, 0, 0.5], ["Re", "2i", 0.4446, 0.4449, 0.1037], ["O", "2i", 0.0738, 0.0725, 0.684], ["O", "2i", 0.1948, 0.6976, 0.5029], ["O", "2i", 0.2227, 0.2264, 0.1738], ["O", "2i", 0.2342, 0.7035, 0.1339], ["O", "2i", 0.283, 0.1798, 0.4646], ["O", "2i", 0.302, 0.7714, 0.8664], ["O", "2i", 0.306, 0.3099, 0.9359], ["O", "2i", 0.4539, 0.4546, 0.7032]], "relaxed_in": "r²SCAN+U (U = 2.5 eV on Fe)", "starting_structure": "a measured one from the Crystallography Open Database"}, "ground_state": {"method": "r²SCAN+U", "program": "dft", "energy_above_hull_meV_per_atom": 16, "band_gap_eV": 0.47, "band_gap_with_spin_orbit_eV": 0.49, "magnetic_order": "ferrimagnetic", "kind_of_order_is_decided_in_this_method": false}, "notes_on_the_results": {"notes": ["With 2% less and more volume (steps of 0.02 in ln V), and the shape and atoms relaxed, in the same magnetic order, the pressure changes by +3.09 and −2.75 GPa, which is a bulk modulus of 146 GPa. Each 1% of volume changes a by 0.26%, b by 0.28% and c by 0.46%, and the angles too.", "The r²SCAN+U gap changes by −24 meV when squeezed and by +23 meV when stretched, so dE/d ln V is 1.17 eV and dE/dP is −8.0 meV per GPa.", "The least direct gap changes by −19 meV when squeezed and by +16 meV when stretched, so its dE/d ln V is 0.86 eV and its dE/dP is −5.9 meV per GPa.", "The integral of the spin density's size, which is 0.23 μB per atom, changes by +0.06% when squeezed and by −0.01% when stretched, so d ln m/d ln V is −0.02. The net moment doesn't change.", "A slope of under 1 eV in the volume is within the method's error, so even its sign is unsure.", "The remaining notes are on the crystal's structure and ground state.", "The magnetic order is undecided, since the lowest states are too close to rank with confidence.", "The crystal has moments on Re, which has no U, and in our tests on such compounds the gap in r²SCAN+U was typically a third of HSE06's."]}, "run_times": {"this_property": ["r²SCAN+U relaxation in a fixed cell, 9 runs (25 atoms, 120 k-points, spin-polarised): from 2.2 min (5 steps) to 4.0 min (7 steps) on 16 vCPUs (AMD EPYC), summing to 29 min.", "r²SCAN+U single point with band energies, 3 runs (25 atoms, 120 k-points, bands at 66 k-points, spin-polarised): 45 to 68 s each on 16 vCPUs (AMD EPYC), summing to 2.8 min.", "Together these used 8.4 vCPU-hours."]}}